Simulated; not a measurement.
{"formula": "RbBa2PuBr8", "space_group": "Pmmm", "property": "refractive index and optical absorption", "method": {"name": "r²SCAN+rVV10 by independent particles, moved to HSE06's gap, without excitons, local fields, phonons or spin–orbit coupling", "program": "dft", "known_error": "We have no test on magnets, and in our tests on 54 other crystals with direct gaps over 1.2 eV, it missed the refractive index measured below the gap by 3% on average."}, "notes": ["Spin–orbit coupling, which is left out, splits a partly filled f shell, and may change the gap and this spectrum markedly.", "The onsets share the error of HSE06's gap. We have no test on such magnets, and in our tests on four magnetic dioxides of actinides HSE06 missed the measured gap by 0.3 eV on average.", "Coordinates of k are in the reciprocal axes of the conventional cell.", "The remaining notes are on the crystal's structure and ground state.", "A partly filled 5f shell has several states in r²SCAN, and a calculation can end in one that is up to 0.1 eV per atom above the lowest, with another gap and another ranking of the magnetic orders.", "r²SCAN puts the filled 5f levels of plutonium too high and the empty ones too low, so the real gap may be much wider than r²SCAN's, as it was by 1.5 to 2 eV in our tests of three dioxides.", "With spin–orbit coupling a gap in r²SCAN+rVV10 is usually too narrow, so it needn't be nearer the real one than the gap without.", "r²SCAN+rVV10 can choose the wrong magnetic order, or give one to a crystal that really has none."], "caution": "Some of these results are doubtful; see the notes after them.", "structure": {"cell": {"a": 5.416, "b": 7.583, "c": 10.501}, "sites": [["Rb", "1a", 0, 0, 0], ["Ba", "2t", 0.5, 0.5, 0.247], ["Pu", "1c", 0, 0, 0.5], ["Br", "2o", 0.5, 0.2565, 0], ["Br", "2p", 0.5, 0.2213, 0.5], ["Br", "4u", 0, 0.2459, 0.2815]], "relaxed_in": "r²SCAN+rVV10", "starting_structure": "a calculated one from the Alexandria database"}, "values": {"refractive_index_at_long_wavelengths": 1.76, "electronic_permittivity": 3.1, "refractive_index_at_589_nm": 1.79, "refractive_index_at_589_nm_by_polarisation": {"along a": 1.78, "along b": 1.79, "along c": 1.79}, "birefringence_at_long_wavelengths": 0.014, "birefringence_at_589_nm": 0.014, "abbe_number": 38, "onset_of_direct_absorption_at_1_per_μm_eV": 4.22, "onset_above_band_gap_eV": 1.23, "onset_of_direct_absorption_at_10_per_μm_eV": 5.8, "direct_absorption_at_589_nm_per_μm": 0, "efficiency_of_an_ideal_solar_cell_0.5_μm_thick_by_direct_absorption_percent": 0.2}, "ground_state": {"method": "r²SCAN+rVV10", "program": "dft", "energy_above_hull_meV_per_atom": 63, "magnetic_order": "ferromagnetic", "kind_of_order_is_decided_in_this_method": false}, "notes_on_the_results": {"notes": ["Every transition is moved up by 2.09 eV, which makes the least direct gap 3.04 eV, as in HSE06. The band gap in HSE06 is 2.99 eV, and without phonons nothing is absorbed between the two.", "The transition across r²SCAN+rVV10's least direct gap, at the zone-boundary point k = (0, 0, 0.5), is forbidden or nearly so: its Kane energy 2|p|²/m is under 0.01 eV. No transition at that point up to 3.0 eV higher has a mean Kane energy of 1 eV.", "Direct absorption that is under 1 per μm, but can still matter in a thick piece, begins at the least direct gap of 3.04 eV.", "Some polarisation reaches 1 per μm at 4.17 eV, and at 4.26 eV all of them do, a spread of 0.09 eV. By axis, it is first reached at 4.26 eV along a, 4.17 eV along b and 4.24 eV along c.", "Up to 10 eV, the mean ε₂, smoothed by 0.1 eV, has peaks of 0.32 at 4.6 eV, 0.65 at 5.9 eV, 1.1 at 6.5 eV and 5.4 at 9.1 eV.", "Sunlight (AM1.5G) offers 1.9 mA/cm² above the band gap of 2.99 eV, of which a film 500 nm thick on a mirror, with no reflection at its front, absorbs 0.1. With only the radiative loss of a perfect absorber with that gap, a film's efficiency would be 0.2%. That is as uncertain as the absorption near the edge.", "The shift exceeds the gap that it corrects, so the strength of the absorption near the edge is uncertain. Where that absorption is strong, the index is uncertain too, even at long wavelengths. In a magnet one shift for all transitions is crude, and those within an ion's own shell, which colour many such crystals, are missing. With Pu, spin–orbit coupling could lower the edge by anything from almost nothing to about 1.2 eV, and no value from this spectrum is corrected for that. If p, d or f levels of Pu form a band edge, spin–orbit coupling mixes them, which can brighten a weak or forbidden transition, though not one that parity forbids, and can shrink the spread between polarisations. r²SCAN+rVV10 misplaces the f levels of Pu, so the transitions from or to them are unreliable.", "The remaining notes are on the crystal's structure and ground state.", "The crystal's relaxation moved far from the starting structure.", "The crystal's relaxation began in space group P2/m with 12 atoms in the primitive cell, and ended within 0.03 Å of the higher symmetry of space group Pmmm.", "The ground state's moments on plutonium are the spins alone, without the orbital moments that spin–orbit coupling brings. The real moments on plutonium, and their order, may be quite different, or they may vanish.", "The magnetic order is undecided, since the lowest states are too close to rank with confidence.", "The gap depends on the order: in r²SCAN+rVV10 and on the same k-points, another state, with opposed spins and no net moment, has a gap that is 0.11 eV wider."]}, "run_times": {"this_property": ["HSE06 single point with band energies, 2 runs (12 atoms, 16 k-points, bands at 4 k-points, spin-polarised): 4.7 to 4.8 min each on 16 vCPUs (Intel Xeon).", "PBEsol+U single point, 2 runs (12 atoms, 6 k-points, spin-polarised): 18 to 23 s each on 4 vCPUs (Intel Xeon).", "PBEsol+U search for the lowest filling of the orbitals (12 atoms, 6 k-points, spin-polarised, light settings): 45 s on 4 vCPUs (Intel Xeon).", "r²SCAN+rVV10 single point with independent-particle optics, 2 runs (12 atoms, 96 k-points, spin-polarised): 91 s (1 k-point for the optics, 43 empty bands) and 14 min (96 empty bands, k·p interpolation between the k-points) on 16 vCPUs (Intel Xeon).", "Together these used 6.7 vCPU-hours."]}}